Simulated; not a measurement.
{"formula": "Ba6PI3Br2", "space_group": "C2/m", "property": "electric field gradients and quadrupole couplings", "method": {"name": "r²SCAN+rVV10", "program": "dft", "known_error": "In our tests on 74 crystals, 83 quadrupole couplings of various elements lay typically 10% from the measured ones, and within 25% four times in five, though small ones can be far off."}, "notes": ["The gradients are for atoms at rest. Vzz is the tensor's principal value of largest size. A coupling is the size of eQVzz/h, for the isotope's tabulated quadrupole moment Q (Stone, IAEA, INDC(NDS)-0833, 2021). A site's number counts its element's sites in the structure's order.", "Spin–orbit coupling is left out, which can move the gradients at and beside I. In our tests it moved some heavy elements' by next to nothing, and Bi's in Bi₂Se₃ by over half.", "At Ba1, Ba2, P, I1 and I2, a coarser mesh of k-points may change the gradient by up to a quarter, or by 0.04 × 10²¹ V/m² where it is small."], "caution": "Some of these results are doubtful; see the notes after them.", "structure": {"cell": {"a": 8.141, "b": 14.133, "c": 8.457, "beta": 108.78}, "sites": [["Ba", "4i", 0.2419, 0, 0.7768], ["Ba", "8j", 0.2308, 0.1588, 0.2168], ["P", "2a", 0, 0, 0], ["I", "2d", 0, 0.5, 0.5], ["I", "4h", 0, 0.1727, 0.5], ["Br", "4g", 0, 0.3343, 0]], "relaxed_in": "r²SCAN+rVV10", "starting_structure": "a calculated one from the Alexandria database"}, "values": {"sites": {"Ba1": {"Vzz_1e21_V_per_m2": -7.47, "asymmetry": 0.03, "isotope": "137Ba", "quadrupole_coupling_size_MHz": 42.6, "highest_NQR_line_MHz": 21.3}, "Ba2": {"Vzz_1e21_V_per_m2": -7.75, "asymmetry": 0.05, "isotope": "137Ba", "quadrupole_coupling_size_MHz": 44.2, "highest_NQR_line_MHz": 22.1}, "P": {"Vzz_1e21_V_per_m2": 0.26, "asymmetry": 0.83}, "I1": {"Vzz_1e21_V_per_m2": 2.57, "asymmetry": 0.29, "isotope": "127I", "quadrupole_coupling_size_MHz": 42.7, "highest_NQR_line_MHz": 12.6}, "I2": {"Vzz_1e21_V_per_m2": 2.14, "asymmetry": 0.3, "isotope": "127I", "quadrupole_coupling_size_MHz": 35.5, "highest_NQR_line_MHz": 10.5}, "Br": {"Vzz_1e21_V_per_m2": 0.16, "asymmetry": 0.98, "isotope": "79Br", "quadrupole_coupling_size_MHz": 1.21, "highest_NQR_line_MHz": 0.695}}}, "ground_state": {"method": "r²SCAN+rVV10", "program": "dft", "energy_above_hull_meV_per_atom": 29, "magnetic_order": "none"}, "notes_on_the_results": {"notes": ["At Br, a coarser mesh of k-points changes the gradient by 25%.", "By Löwdin's projections, Br's p orbital along the axis of Vzz holds 1.76 electrons, and the two across it 1.77 each on average. These counts move charge from anions to cations, so they compare only between sites with like neighbours, and to about 0.03 electron. In our tests an imbalance of under 0.2 electron followed the gradient poorly.", "Where the asymmetry is near 1, Vzz's sign and axis say little."]}, "run_times": {"this_property": ["r²SCAN+rVV10 single point with electric field gradients, 2 runs (12 atoms): 31 s (448 k-points) and 65 s (200 k-points) on 16 vCPUs (Intel Xeon).", "r²SCAN+rVV10 single point (12 atoms, 192 k-points): 50 s on 16 vCPUs (Intel Xeon).", "Together these used 39 vCPU-minutes."]}}